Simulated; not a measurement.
{"title": "Ligand's decomposition on a metal, on bare Cu(111): first Cp is adsorbed alone; and in this step it breaks at its C–H bond", "sort": "ligand's decomposition on a metal", "process": "Steps of this sort occur in chemical vapour and atomic layer deposition. These molecules and this surface are one of many combinations that were calculated for comparison, and need not be a working process.", "equation": "C₅H₅* → C₅H₄* + H*", "notation": "A star marks what is bound to the surface.", "surface": "bare Cu(111), carrying the product of CpH → C₅H₅* + H", "molecules": ["CpH, cyclopentadiene"], "series": [{"series": "on several surfaces: first Cp is adsorbed alone; and in this step it breaks at its C–H bond", "what_changes": "the surface", "here": "bare Cu(111)"}, {"series": "on bare Cu(111): first L is adsorbed alone; and in this step it breaks at its C–H bond", "what_changes": "the ligand L", "here": "Cp"}], "method": {"slab": "The slab was cut from the bulk crystal, with 4 atomic layers. The lowest 2 are held at the bulk's places. The cell has r²SCAN+rVV10's own lattice constants. For this record DFT relaxed all but the 32 held atoms of the slab's 74 (Cu₆₄C₅H₅), in a periodic cell of 10.07 by 10.07 Å at 120° (0.88 nm²) that is 22.5 Å high.", "dft": "Plane-wave PAW DFT in our DFT code, with a cutoff of 510 eV (around which the plane waves fade out), a 4×4 mesh of k-points shifted from Γ by 0.5 and 0.5 of a step, Gaussian smearing of 0.2 eV and a dipole correction. Structures were converged on r²SCAN+rVV10's own forces, to 0.03 eV/Å unless a doubt says otherwise, by our optimiser, in which a learned potential only chooses the next point. Each energy is then a single point with a search for lower electronic states, magnetic ones included. The values in rev-vdW-DF2 and RPBE are such single points on r²SCAN+rVV10's structures, and not those methods' own minima or saddles. RPBE has no dispersion term, so can put a state that dispersion binds, as it does a large adsorbed molecule, far too high.", "search": "Paths were searched with the potential PET-MAD (PET-MAD-S 1.6, learned from r²SCAN without spin), with D3(BJ) added. From 6 choices of reacting atoms it relaxed 197 poses with the bonds half made, tried to climb from 9 of them to saddles, and drove the bonds from 20 other starts, and found 20 paths, repeats included. The choices were of these sorts: with the ligand's H brought to a Cu atom bonded to nine Cu; with the ligand's H brought to a Cu atom bonded to two C and nine Cu; with the ligand's H brought to a Cu atom bonded to one C and nine Cu. A second learned potential made 130 further searches for saddles. 7 of the lowest paths were then tried in DFT. The record gives one that runs downhill from the gas if there is one, and otherwise the lowest, preferring those without side reactions. Each saddle has a negative curvature in DFT, and was followed down on both sides. A lower path, or another reaction altogether, may exist.", "zero_point_terms": "They are harmonic, from the vibrations of 14 atoms at and around the reacting bonds, with all the others held. Each is for r²SCAN+rVV10's own states, and needn't suit a method whose value is between others.", "warnings": "The optimiser's points go through the program's interface for dynamics, which can warn of a trajectory's energy whenever the search jumps to an unrelated structure. A real change of electronic state at a given structure shows against its single point, and is then listed as a doubt."}, "known_errors": ["This sort of step passed our check against measurements. Against 3 measured barriers to breaking a C–H bond of an alkyl or of formate, on Cu and Al, with zero-point terms added, r²SCAN+rVV10 was off by 0.17 eV on average (16% of their mean size), and too low in each. On the same structures the error was 0.20 eV (19%) in rev-vdW-DF2, 0.23 eV (22%) in RPBE. Of 2 differences over 0.3 eV between those cases, r²SCAN+rVV10 had the right sign in 2, and was off by 0.21 eV (30%) on average. One reference rests on a desorption peak with an assumed prefactor, and no other bond or metal was checked.", "In 97 random steps of this kind, searched with one potential, a second search with twice the tries found a path more than 0.1 eV lower, or one with no barrier, in 16, where barriers averaged 0.9 eV. Three slower ones hadn't ended, and neither search can find a mechanism that wasn't among its routes.", "On our structures, mostly of non-metals, VASP's single points repeated 133 of r²SCAN+rVV10's barriers to 0.008 eV on average (1% of their mean size), and 159 reaction energies to 0.012 eV (1%). A finer k-mesh moved such values by under 0.01 eV on average (under 1%), and by 0.17 eV at most.", "Energies are electronic ones, extrapolated to no smearing, with no zero-point, thermal or entropy terms and no spin–orbit coupling. They hold for this slab and coverage, and the slab's size wasn't varied for this case."], "reacting_bonds": {"site_and_mechanism": "with the ligand's H brought to a Cu atom bonded to nine Cu", "bonds_to_break": ["C66–H71"], "pairs_that_the_search_drew_together": ["H71–Cu56"], "bonds_free_to_break_or_stay": ["C65–Cu59", "C66–Cu60", "C67–Cu60", "C68–Cu64"]}, "outcome": "One saddle was found on the path.", "values": [{"quantity": "barrier", "definition": "The energy of the saddle less that of the surface before the step.", "eV": {"r²SCAN+rVV10": 1.88, "rev-vdW-DF2": 1.87, "RPBE": 1.94}, "agreement": "The slab's 2 methods with dispersion span 0.01 eV, or 1% of r²SCAN+rVV10's value.", "zero_point_term_to_add_eV": {"r²SCAN+rVV10": -0.2}}, {"quantity": "reverse barrier", "definition": "The energy of the saddle less that of the path's end.", "eV": {"r²SCAN+rVV10": 0.8, "rev-vdW-DF2": 0.71, "RPBE": 0.73}, "agreement": "The slab's 2 methods with dispersion span 0.09 eV, or 11% of r²SCAN+rVV10's value.", "zero_point_term_to_add_eV": {"r²SCAN+rVV10": -0.05}}, {"quantity": "reaction energy", "definition": "The energy of the path's end less that of the surface before the step. It's negative where the step releases energy. The product is the minimum in which this path ends, and may not be the lowest.", "eV": {"r²SCAN+rVV10": 1.08, "rev-vdW-DF2": 1.15, "RPBE": 1.21}, "agreement": "The slab's 2 methods with dispersion agree on the sign, and span 0.07 eV, or 6% of r²SCAN+rVV10's value. RPBE, without dispersion, has the same sign as r²SCAN+rVV10.", "zero_point_term_to_add_eV": {"r²SCAN+rVV10": -0.15}}], "rate_constants": {"about": "log₁₀ of rates in s⁻¹ over one saddle at one site, by harmonic transition-state theory. Each takes its method's energies, and r²SCAN+rVV10's quantum vibrations of the atoms that the zero-point terms cover, with those under 50 cm⁻¹ raised to that. The spread is that of the methods with dispersion. It isn't the whole error, since tunnelling, other paths, anharmonic motion and the other atoms' entropy are left out. None is given where a barrier is too low for the theory, or from a molecule that the method binds by under 3kT. They haven't been checked against measurements, and aren't rates of growth or etching.", "tables": [{"of": "From the surface before the step over the saddle.", "rates": [{"celsius": 100, "log10_per_second": {"r²SCAN+rVV10": -10.1, "rev-vdW-DF2": -9.9, "RPBE": -10.9}, "spread_in_decades": 0.2}, {"celsius": 200, "log10_per_second": {"r²SCAN+rVV10": -5.2, "rev-vdW-DF2": -5.1, "RPBE": -5.9}, "spread_in_decades": 0.1}, {"celsius": 300, "log10_per_second": {"r²SCAN+rVV10": -2.0, "rev-vdW-DF2": -1.9, "RPBE": -2.5}, "spread_in_decades": 0.1}, {"celsius": 400, "log10_per_second": {"r²SCAN+rVV10": 0.3, "rev-vdW-DF2": 0.4, "RPBE": -0.2}, "spread_in_decades": 0.1}]}, {"of": "Backwards from the path's end over the saddle.", "rates": [{"celsius": 100, "log10_per_second": {"r²SCAN+rVV10": 2.8, "rev-vdW-DF2": 4.0, "RPBE": 3.7}, "spread_in_decades": 1.2}, {"celsius": 200, "log10_per_second": {"r²SCAN+rVV10": 5.1, "rev-vdW-DF2": 6.0, "RPBE": 5.8}, "spread_in_decades": 0.9}, {"celsius": 300, "log10_per_second": {"r²SCAN+rVV10": 6.6, "rev-vdW-DF2": 7.3, "RPBE": 7.2}, "spread_in_decades": 0.7}, {"celsius": 400, "log10_per_second": {"r²SCAN+rVV10": 7.6, "rev-vdW-DF2": 8.3, "RPBE": 8.1}, "spread_in_decades": 0.7}]}]}, "notes": ["A separate search over sites and conformers found no product of this equation alone that lies more than 0.05 eV below this path's."], "states": {"about": "All of these are r²SCAN+rVV10's, unless a key names another method. An atom's number is its place in the cell, and a bonded neighbour is any atom within about 1.3 times the sum of the covalent radii, which at a saddle can be a mere contact. Energies count from the surface before the step, with any arriving gas far away. An imaginary wavenumber is from DFT's curvature along a direction that the optimiser's model gave, so its size is a lower limit. Stiff vibrations are the harmonic ones above 1300 cm⁻¹, of the atoms around the reacting bonds alone. A d band's centre is taken from 10 eV below the Fermi level to 5 eV above. The dipole is the whole cell's, and is positive where its positive end is on top.", "in_order": [{"state": "the surface before the step", "is": "a minimum", "energy_eV": 0.0, "lengths_Å": {"C66–H71": 1.08, "H71–Cu56": 3.12, "C65–Cu59": 2.17, "C66–Cu60": 2.33, "C67–Cu60": 2.28, "C68–Cu64": 2.19}, "bonded_neighbours_Å": {"Cu56": "9 Cu at 2.46 to 2.54", "Cu59": "C65 2.17, 9 Cu at 2.49 to 2.63", "Cu60": "C67 2.28, C66 2.33, 9 Cu at 2.50 to 2.62", "Cu64": "C68 2.19, 9 Cu at 2.49 to 2.63", "C65": "H70 1.08, C69 1.43, C66 1.44, Cu59 2.17", "C66": "H71 1.08, C67 1.42, C65 1.44, Cu60 2.33", "C67": "H72 1.08, C66 1.42, C68 1.44, Cu60 2.28", "C68": "H73 1.08, C69 1.42, C67 1.44, Cu64 2.19", "H71": "C66 1.08"}, "bader_charges_e": {"Cu56": -0.04, "Cu59": 0.12, "Cu60": 0.12, "Cu64": 0.12, "C65": -0.14, "C66": -0.12, "C67": -0.13, "C68": -0.14, "H71": 0.06}, "work_function_eV": 4.11, "d_band_centres_from_the_fermi_level_eV": {"Cu56": -2.69, "Cu59": -2.94, "Cu60": -2.91, "Cu64": -2.94}, "dipole_e_Å": 0.41}, {"state": "the path's start", "is": "a minimum", "energy_eV": 0.0, "lengths_Å": {"C66–H71": 1.08, "H71–Cu56": 2.5, "C65–Cu59": 2.99, "C66–Cu60": 2.63, "C67–Cu60": 2.15, "C68–Cu64": 2.87}, "other_bonds_since_the_reactants": "Cu55–C65 and Cu59–C68 formed"}, {"state": "the saddle", "is": "a saddle", "energy_eV": 1.88, "lengths_Å": {"C66–H71": 1.77, "H71–Cu56": 1.57, "C65–Cu59": 3.05, "C66–Cu60": 2.41, "C67–Cu60": 2.1, "C68–Cu64": 3.19}, "imaginary_wavenumber_per_cm": 1114, "stiff_vibrations_per_cm": [1372, 1421, 1542, 3140, 3162, 3188, 3205], "bonded_neighbours_Å": {"Cu56": "H71 1.57, C66 2.03, 9 Cu at 2.52 to 2.64", "Cu59": "9 Cu at 2.50 to 2.61", "Cu60": "C67 2.10, 9 Cu at 2.47 to 2.67", "Cu64": "9 Cu at 2.48 to 2.55", "C65": "H70 1.09, C66 1.44, C69 1.44, Cu55 2.07", "C66": "C65 1.44, C67 1.44, Cu56 2.03, Cu55 2.36", "C67": "H72 1.08, C68 1.43, C66 1.44, Cu60 2.10", "C68": "H73 1.08, C69 1.40, C67 1.43", "H71": "Cu56 1.57"}, "bader_charges_e": {"Cu56": 0.18, "Cu59": 0.1, "Cu60": 0.15, "Cu64": -0.01, "C65": -0.16, "C66": -0.29, "C67": -0.15, "C68": -0.08, "H71": -0.06}, "work_function_eV": 4.37, "dipole_e_Å": 0.29, "other_bonds_since_the_reactants": "Cu55–C65 and Cu55–C66 formed"}, {"state": "the path's end", "is": "a minimum", "energy_eV": 1.08, "lengths_Å": {"C66–H71": 2.95, "H71–Cu56": 1.75, "C65–Cu59": 2.85, "C66–Cu60": 2.18, "C67–Cu60": 2.09, "C68–Cu64": 2.94}, "stiff_vibrations_per_cm": [1362, 1417, 3127, 3136, 3185, 3201], "bonded_neighbours_Å": {"Cu56": "H71 1.75, C66 2.00, Cu57 2.55, Cu53 2.55, Cu52 2.56, Cu60 2.58, Cu51 2.61, Cu55 2.65, Cu40 2.82", "Cu59": "C69 2.31, 9 Cu at 2.49 to 2.67", "Cu60": "C67 2.09, C66 2.18, 9 Cu at 2.43 to 2.64", "Cu64": "9 Cu at 2.47 to 2.56", "C65": "H70 1.09, C69 1.44, C66 1.45, Cu55 2.07", "C66": "C67 1.45, C65 1.45, Cu56 2.00, Cu60 2.18", "C67": "H72 1.09, C68 1.44, C66 1.45, Cu60 2.09", "C68": "H73 1.08, C69 1.40, C67 1.44", "H71": "Cu52 1.69, Cu51 1.71, Cu56 1.75"}, "bader_charges_e": {"Cu56": 0.29, "Cu59": 0.14, "Cu60": 0.15, "Cu64": 0.03, "C65": -0.17, "C66": -0.32, "C67": -0.16, "C68": -0.11, "H71": -0.3}, "work_function_eV": 4.47, "dipole_e_Å": 0.24, "other_bonds_since_the_reactants": "Cu51–H71, Cu52–H71, Cu55–C65 and Cu56–C66 formed"}]}, "structures": {"about": "Positions in Å of the reacting groups and the atoms that hold them, with the vacuum along +z. The slab is periodic in its plane, so two bonded atoms may be printed a cell apart. The minima and saddles are r²SCAN+rVV10's.", "the path's start": "Cu51 2.48 1.45 12.11; Cu52 1.25 3.64 12.13; Cu55 4.98 1.42 12.22; Cu56 3.75 3.65 12.13; Cu59 7.58 1.43 12.24; Cu60 6.29 3.71 12.21; Cu64 8.83 3.65 12.12; C65 5.49 1.29 14.36; C66 5.16 2.68 14.35; C67 6.38 3.43 14.34; C68 7.46 2.49 14.36; C69 6.92 1.18 14.37; H70 4.80 0.50 14.61; H71 4.18 3.09 14.52; H72 6.46 4.48 14.60; H73 8.50 2.74 14.55", "the saddle": "Cu51 2.46 1.47 12.15; Cu52 1.24 3.64 12.17; Cu55 5.04 1.37 12.08; Cu56 3.76 3.64 12.31; Cu59 7.57 1.44 12.28; Cu60 6.31 3.72 12.14; Cu64 8.82 3.65 12.13; C65 5.15 1.52 14.14; C66 4.83 2.90 13.86; C67 6.00 3.66 14.22; C68 7.03 2.75 14.62; C69 6.52 1.45 14.56; H70 4.42 0.75 14.33; H71 3.11 2.78 13.45; H72 6.02 4.73 14.41; H73 8.01 3.04 14.97", "the path's end": "Cu51 2.48 1.46 12.14; Cu52 1.26 3.64 12.18; Cu55 5.03 1.39 12.10; Cu56 3.78 3.67 12.59; Cu59 7.58 1.42 12.34; Cu60 6.30 3.71 12.07; Cu64 8.82 3.65 12.13; C65 5.37 1.67 14.12; C66 5.21 3.09 13.85; C67 6.52 3.64 14.14; C68 7.44 2.59 14.50; C69 6.73 1.38 14.49; H70 4.54 1.01 14.37; H71 2.36 2.83 13.16; H72 6.71 4.69 14.34; H73 8.44 2.74 14.89"}, "run_times": ["search for the lowest product with the learned potential PET-MAD and D3(BJ), 2 runs (74 to 75 atoms): 202 to 418 s each on 16 vCPUs (AMD EPYC, Intel Xeon).", "first guesses at the step's saddles with the learned potential PET-MAD and D3(BJ), 2 runs (74 to 75 atoms): 217 to 334 s each on 16 vCPUs (Intel Xeon).", "relaxations with a learned potential, and not DFT, 2 runs (74 atoms): 26 to 37 s each on one shared H100.", "checks of the proposed structures with the learned potential PET-MAD and D3(BJ), 3 runs (74 to 75 atoms): 38 to 136 s each on 8 vCPUs (AMD EPYC, Intel Xeon).", "r²SCAN+rVV10 relaxation in our DFT code, with the learned potential PET-MAD choosing the steps, 8 runs (64 to 74 atoms): 60 to 356 s each on 16 vCPUs (AMD EPYC, Intel Xeon).", "r²SCAN+rVV10 single point in our DFT code, with a search for lower electronic states, 11 runs (64 to 74 atoms): 388 to 1,913 s each on 16 vCPUs (AMD EPYC, Intel Xeon).", "r²SCAN+rVV10 relaxation of a molecule in our DFT code, with the learned potential PET-MAD choosing the steps (11 atoms): 28 s on 8 vCPUs (AMD EPYC).", "r²SCAN+rVV10 single point of a molecule in our DFT code, with a search for lower electronic states (11 atoms): 58 s on 8 vCPUs (AMD EPYC).", "search for the step's paths with the learned potential PET-MAD and D3(BJ) (74 atoms): 2,145 s on 16 vCPUs (Intel Xeon).", "searches for saddles and their ends with a learned potential, and not DFT, 3 runs (74 atoms): 6 to 79 s each on one shared H100.", "turning groups about their bonds, with no energies: 3 s on 4 vCPUs (AMD EPYC).", "r²SCAN+rVV10 search for saddles and their ends in our DFT code, with the learned potential PET-MAD choosing the steps (74 atoms): 3,701 s on 16 vCPUs (AMD EPYC).", "rev-vdW-DF2 single point in our DFT code, with a search for lower electronic states (74 atoms): 512 s on 16 vCPUs (AMD EPYC).", "RPBE single point in our DFT code, with a search for lower electronic states (74 atoms): 488 s on 16 vCPUs (AMD EPYC).", "rev-vdW-DF2 single points on 2 structures in our DFT code, with a search for lower electronic states (74 atoms): 664 s on 16 vCPUs (AMD EPYC).", "RPBE single points on 2 structures in our DFT code, with a search for lower electronic states (74 atoms): 1,023 s on 16 vCPUs (Intel Xeon).", "r²SCAN+rVV10 force constants by finite differences in our DFT code, 3 runs (74 atoms): 2,343 to 3,830 s each on 16 vCPUs (AMD EPYC, Intel Xeon 6975P-C)."]}